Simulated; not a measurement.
{"material": "amorphous SiO₂/largely crystalline HfO₂ with an oxide layer of 50% Ce and 50% Ga", "family": "dipole layers between amorphous silica and largely crystalline hafnia", "design": {"dopant": "Ce", "codopant": "Ga", "share": 50}, "added_cations_1e14_per_cm2": {"Ce": 3.63, "Ga": 3.63}, "method": "Learned potentials made this structure. NEP89 quenched the two films, and PET-MAD relaxed them, and then, with every mass set to 25 u, melted the middle of the stack at 5000 K, held it at 3200 K for 4.5 ps, cooled it to 1400 K in 9 ps and then to 100 K, and relaxed it. r²SCAN at 500 eV (PAW, Γ point, dipole correction) then relaxed it for up to 12 steps, towards 0.12 eV/Å. Atoms tagged 0 stayed where the potentials put them, and those tagged 2 moved as one body. The undoped stacks' and crystalline oxides' values were calculated beforehand in the DFT code, with the same PAW files. A threshold shift is the vacuum step of a blank, which is the same stack with a layer of HfO₂, less this stack's.", "check_against_measurements": "This method missed its check: for six elements, differences between mean shifts were 0.32 V off, where 0.25 was allowed and predicting no change gives 0.44. That supports a large change's direction, and not its size. The other quantities are unchecked. No measured shift was compared for Ce. No measured shift was compared for Ga.", "limits": "There is no silicon channel, gate metal or fixed charge, and the layer was put at the interface by hand. The potentials have no explicit long-range electrostatics. PET-MAD's energies favour large dipoles more than r²SCAN's do, so it probably exaggerates differences between layers. The slab's free faces can set its gap. The melt's height is fixed by an assumed volume for each oxide, which the added thickness mostly repeats.", "note": "This is one small glass. Its step scatters from glass to glass by 0.6 to 1.2 V, depending on the layer, so only the mean of many is a prediction. A state's shares are as the DFT code divides it among the atoms, and another division would give other shares.", "zero_of_the_shifts": "The blank only adds HfO₂ to HfO₂, which should shift nothing, yet its vacuum step lies 0.26 ± 0.05 V from that of the stack with no layer, for an unknown cause. So the zero of these shifts is unsure by about that much, and those from the blank were mostly more negative than the measured ones. This layer's mean shift is negative from the blank and positive from the stack with no layer, so the calculation doesn't show which way it moves a threshold.", "threshold_shift_of_all_cells_V": {"mean": -0.253, "standard_error": 0.059, "cells": 126, "mean_from_the_stack_with_no_layer": 0.024}, "r2SCAN": {"vacuum_step_hafnia_less_silica_eV": -1.315, "slab_gap_eV": 1.055, "highest_filled_state_shares": {"Si": 0.0, "O": 0.95, "Hf": 0.05, "Ce": 0.0, "Ga": 0.0}, "lowest_empty_state_shares": {"Si": 0.0, "O": 0.03, "Hf": 0.0, "Ce": 0.96, "Ga": 0.0}, "threshold_shift_V": -0.29, "largest_force_left_eV_per_angstrom": 0.095, "dopants": {"Ce": {"effective_coordination_number": 4.66, "oxygen_bond_angstrom": 2.226, "share_of_its_oxygens_on_Si": 0.29, "share_of_its_oxygens_on_Hf": 0.71}, "Ga": {"effective_coordination_number": 4.15, "oxygen_bond_angstrom": 1.867, "share_of_its_oxygens_on_Si": 0.38, "share_of_its_oxygens_on_Hf": 0.56}}, "Si_O_Si_bridges": 41, "oxygens_on_one_Si": 14, "O_O_bonds": 0}, "structure_from_the_learned_potentials": {"cell_angstrom": [10.5, 10.5, 29.0], "elements": "Si Si O O Si O O Si O Si Si Si O O O O Si Si O O O O Si O O O O O Si O Si O O O O O Si O Si O Si O O O O O O O O O Si O Si Si Si Si O Si O O O O O Si Si O O O O O O Si O Hf O Hf O O O O O O O O O Hf O Hf Hf O O O O O O Hf Hf O Hf Hf O O O O O O Hf Hf O Hf Hf Hf O O Hf O Hf O O Hf O Hf O O Hf Hf O Hf O O O O O O Hf O O O O Hf O Hf O O O O Ce Ga Ce O Ga O Ce O O Ce O Ga O O O O O O O Ga", "tags": "0110000100011010001011010101101001010110101110000001011100011110110101012221211111212112122112121111211222211121222122222222121122211122112211111111111111111111111111", "positions_angstrom": [[4.136, 7.156, 6.285], [7.274, 9.294, 15.566], [7.85, 3.581, 11.707], [8.192, 3.64, 8.603], [0.783, 10.255, 5.937], [3.46, 0.611, 8.969], [5.888, 6.121, 8.504], [4.452, 6.304, 11.618], [10.328, 5.417, 7.882], [1.398, 2.364, 6.43], [1.23, 7.497, 5.856], [5.166, 7.814, 13.963], [7.23, 8.034, 16.535], [1.045, 3.868, 6.006], [3.37, 2.719, 10.351], [9.166, 0.664, 8.802], [3.33, 0.616, 7.362], [4.938, 7.411, 8.9], [5.477, 6.669, 12.822], [4.761, 0.127, 6.822], [1.799, 10.497, 13.89], [9.686, 7.715, 13.958], [5.347, 4.935, 7.482], [9.544, 0.278, 12.058], [4.253, 4.158, 8.391], [7.342, 3.111, 14.497], [7.31, 9.97, 7.038], [1.173, 6.467, 9.971], [8.271, 7.054, 10.307], [4.71, 5.647, 6.166], [7.563, 3.932, 10.11], [0.608, 2.029, 7.812], [0.932, 1.259, 5.302], [1.191, 0.907, 10.062], [3.703, 7.352, 7.844], [4.705, 4.849, 11.026], [5.804, 9.42, 7.106], [6.122, 3.163, 9.899], [9.682, 6.342, 13.1], [8.168, 1.87, 6.656], [10.441, 1.601, 9.238], [9.794, 10.191, 6.533], [9.536, 2.657, 13.498], [8.76, 9.82, 15.076], [2.928, 6.32, 12.121], [0.265, 6.257, 5.413], [1.03, 7.616, 7.486], [5.348, 8.243, 6.038], [2.071, 10.156, 6.955], [5.714, 8.797, 8.61], [7.937, 3.423, 7.03], [9.962, 2.663, 10.358], [8.584, 0.428, 7.28], [2.786, 1.196, 10.299], [4.581, 3.682, 9.922], [1.462, 6.707, 11.562], [6.418, 3.913, 6.853], [10.377, 4.962, 6.32], [2.784, 7.264, 5.428], [4.521, 7.396, 10.433], [0.576, 5.745, 12.564], [7.67, 5.567, 10.188], [1.6, 2.291, 12.538], [0.256, 6.779, 8.65], [2.626, 1.184, 13.075], [7.439, 8.374, 10.706], [2.973, 2.084, 6.732], [9.356, 7.432, 9.152], [0.846, 8.879, 5.086], [1.736, 7.886, 14.789], [8.918, 4.305, 6.075], [8.273, 3.654, 13.282], [3.517, 0.316, 23.85], [10.137, 7.314, 22.387], [6.003, 2.065, 22.086], [8.614, 5.422, 19.88], [6.001, 5.564, 22.094], [4.68, 7.3, 20.299], [4.691, 7.108, 15.349], [9.859, 7.035, 16.518], [3.238, 0.492, 11.694], [7.283, 0.637, 19.544], [0.752, 9.063, 22.094], [9.8, 7.238, 20.232], [0.75, 5.565, 22.1], [0.954, 3.668, 17.783], [9.729, 3.86, 16.22], [2.224, 2.065, 23.478], [0.048, 8.721, 15.714], [8.766, 3.813, 23.855], [8.726, 2.07, 21.891], [7.326, 6.932, 19.363], [1.918, 9.761, 19.529], [3.479, 2.072, 21.894], [3.973, 10.437, 17.461], [10.137, 3.814, 22.384], [3.488, 2.285, 19.726], [2.242, 4.019, 19.367], [0.531, 0.191, 18.528], [8.619, 2.185, 19.704], [6.002, 9.064, 22.091], [0.562, 0.175, 16.434], [7.278, 2.352, 17.521], [3.478, 9.062, 21.898], [3.515, 3.814, 23.853], [8.724, 5.563, 21.898], [2.223, 5.563, 23.483], [3.728, 9.013, 19.497], [7.333, 3.858, 19.629], [6.0, 7.096, 17.827], [2.223, 9.063, 23.482], [0.506, 7.164, 18.508], [8.766, 0.317, 23.845], [8.764, 7.314, 23.857], [7.472, 9.063, 23.479], [3.999, 7.717, 17.841], [10.14, 0.315, 22.378], [6.324, 3.813, 23.904], [3.474, 5.563, 21.897], [7.474, 2.065, 23.475], [3.514, 7.313, 23.852], [4.89, 0.315, 22.38], [6.327, 0.316, 23.904], [1.074, 3.813, 23.91], [3.547, 5.609, 19.731], [7.472, 5.563, 23.482], [9.105, 6.995, 11.723], [5.829, 0.61, 18.05], [1.077, 0.315, 23.905], [1.074, 7.316, 23.914], [6.324, 7.315, 23.907], [1.962, 1.738, 18.421], [3.667, 1.672, 14.208], [4.503, 0.414, 20.093], [4.886, 3.814, 22.379], [8.726, 9.06, 21.896], [4.598, 3.851, 20.353], [1.531, 8.365, 17.198], [0.752, 2.066, 22.091], [4.887, 7.312, 22.381], [9.927, 2.077, 18.143], [2.838, 7.08, 16.33], [9.839, 3.756, 20.343], [9.963, 5.323, 18.366], [9.825, 0.414, 20.21], [4.927, 5.317, 18.198], [8.491, 9.205, 12.479], [2.3, 8.837, 13.268], [8.646, 2.026, 15.874], [4.812, 2.441, 18.156], [6.18, 3.885, 18.111], [2.095, 7.015, 19.674], [2.77, 1.188, 16.128], [1.252, 8.276, 11.893], [1.81, 5.671, 17.251], [8.121, 9.048, 19.708], [1.92, 3.051, 16.2], [10.403, 1.972, 12.028], [9.76, 9.03, 18.222], [7.212, 5.335, 17.181], [4.092, 8.82, 13.361], [8.695, 5.211, 13.688], [6.008, 9.089, 18.692], [6.563, 8.75, 14.143], [6.665, 0.138, 16.234], [8.944, 5.462, 16.636]]}, "structure_after_r2SCAN": {"cell_angstrom": [10.5, 10.5, 29.0], "elements": "Si Si O O Si O O Si O Si Si Si O O O O Si Si O O O O Si O O O O O Si O Si O O O O O Si O Si O Si O O O O O O O O O Si O Si Si Si Si O Si O O O O O Si Si O O O O O O Si O Hf O Hf O O O O O O O O O Hf O Hf Hf O O O O O O Hf Hf O Hf Hf O O O O O O Hf Hf O Hf Hf Hf O O Hf O Hf O O Hf O Hf O O Hf Hf O Hf O O O O O O Hf O O O O Hf O Hf O O O O Ce Ga Ce O Ga O Ce O O Ce O Ga O O O O O O O Ga", "tags": "0110000100011010001011010101101001010110101110000001011100011110110101012221211111212112122112121111211222211121222122222222121122211122112211111111111111111111111111", "positions_angstrom": [[4.136, 7.156, 6.285], [7.057, 9.346, 15.53], [7.826, 3.556, 11.651], [8.192, 3.64, 8.603], [0.783, 10.255, 5.937], [3.46, 0.611, 8.969], [5.888, 6.121, 8.504], [4.386, 6.274, 11.614], [10.328, 5.417, 7.882], [1.398, 2.364, 6.43], [1.23, 7.497, 5.856], [4.991, 7.801, 13.991], [7.037, 8.123, 16.544], [1.045, 3.868, 6.006], [3.342, 2.721, 10.339], [9.166, 0.664, 8.802], [3.33, 0.616, 7.362], [4.938, 7.411, 8.9], [5.34, 6.648, 12.876], [4.761, 0.127, 6.822], [1.641, 10.552, 13.82], [9.491, 7.819, 13.854], [5.347, 4.935, 7.482], [9.386, 0.287, 12.102], [4.253, 4.158, 8.391], [7.161, 3.183, 14.364], [7.31, 9.97, 7.038], [1.132, 6.425, 9.97], [8.246, 7.055, 10.228], [4.71, 5.647, 6.166], [7.529, 3.935, 10.077], [0.608, 2.029, 7.812], [0.932, 1.259, 5.302], [1.179, 0.866, 10.04], [3.703, 7.352, 7.844], [4.707, 4.83, 11.031], [5.804, 9.42, 7.106], [6.1, 3.146, 9.872], [9.572, 6.42, 13.032], [8.168, 1.87, 6.656], [10.446, 1.593, 9.234], [9.794, 10.191, 6.533], [9.432, 2.713, 13.504], [8.514, 9.89, 15.012], [2.857, 6.252, 12.086], [0.265, 6.257, 5.413], [1.03, 7.616, 7.486], [5.348, 8.243, 6.038], [2.071, 10.156, 6.955], [5.714, 8.797, 8.61], [7.937, 3.423, 7.03], [9.951, 2.645, 10.352], [8.584, 0.428, 7.28], [2.76, 1.197, 10.284], [4.563, 3.672, 9.916], [1.41, 6.71, 11.549], [6.418, 3.913, 6.853], [10.377, 4.962, 6.32], [2.784, 7.264, 5.428], [4.503, 7.372, 10.434], [0.485, 5.817, 12.582], [7.657, 5.568, 10.176], [1.496, 2.312, 12.475], [0.256, 6.779, 8.65], [2.523, 1.224, 13.038], [7.343, 8.34, 10.625], [2.973, 2.084, 6.732], [9.336, 7.448, 9.095], [0.846, 8.879, 5.086], [1.512, 7.924, 14.711], [8.918, 4.305, 6.075], [8.183, 3.711, 13.226], [3.108, 0.376, 23.732], [9.728, 7.374, 22.268], [5.594, 2.124, 21.968], [8.207, 5.481, 19.771], [5.591, 5.623, 21.975], [4.302, 7.352, 20.193], [4.528, 7.166, 15.424], [9.58, 7.07, 16.368], [3.199, 0.521, 11.698], [6.932, 0.666, 19.4], [0.342, 9.122, 21.976], [9.387, 7.3, 20.111], [0.34, 5.625, 21.981], [0.577, 3.731, 17.712], [9.369, 3.946, 16.139], [1.815, 2.125, 23.36], [-0.202, 8.769, 15.623], [8.356, 3.873, 23.737], [8.317, 2.129, 21.772], [6.937, 6.972, 19.207], [1.561, 9.795, 19.397], [3.07, 2.131, 21.776], [3.625, 10.48, 17.359], [9.727, 3.874, 22.265], [3.114, 2.357, 19.624], [1.874, 4.074, 19.285], [0.176, 0.249, 18.449], [8.236, 2.236, 19.6], [5.592, 9.123, 21.973], [0.296, 0.217, 16.349], [6.875, 2.411, 17.383], [3.068, 9.122, 21.779], [3.106, 3.873, 23.734], [8.314, 5.623, 21.78], [1.814, 5.623, 23.365], [3.386, 9.079, 19.416], [6.952, 3.913, 19.473], [5.621, 7.156, 17.637], [1.813, 9.122, 23.363], [0.143, 7.215, 18.42], [8.356, 0.376, 23.727], [8.355, 7.374, 23.738], [7.063, 9.122, 23.361], [3.613, 7.74, 17.789], [9.731, 0.374, 22.26], [5.915, 3.872, 23.786], [3.065, 5.623, 21.778], [7.064, 2.125, 23.357], [3.105, 7.373, 23.733], [4.48, 0.374, 22.262], [5.917, 0.376, 23.786], [0.665, 3.872, 23.792], [3.171, 5.676, 19.612], [7.062, 5.622, 23.363], [9.07, 7.087, 11.639], [5.469, 0.667, 17.938], [0.668, 0.375, 23.786], [0.665, 7.376, 23.796], [5.914, 7.374, 23.789], [1.564, 1.812, 18.353], [3.502, 1.715, 14.212], [4.149, 0.484, 19.979], [4.477, 3.873, 22.261], [8.317, 9.12, 21.778], [4.227, 3.918, 20.226], [1.218, 8.364, 17.098], [0.343, 2.126, 21.973], [4.477, 7.372, 22.262], [9.517, 2.107, 17.998], [2.524, 7.071, 16.278], [9.447, 3.806, 20.205], [9.566, 5.401, 18.263], [9.457, 0.486, 20.096], [4.55, 5.367, 18.045], [8.247, 9.235, 12.403], [2.14, 8.884, 13.239], [8.345, 2.087, 15.819], [4.42, 2.488, 18.024], [5.791, 3.943, 17.955], [1.692, 7.042, 19.601], [2.422, 1.25, 16.058], [1.234, 8.29, 11.8], [1.458, 5.693, 17.194], [7.744, 9.066, 19.564], [1.523, 3.11, 16.128], [10.28, 1.98, 12.046], [9.432, 9.079, 18.106], [6.829, 5.399, 17.002], [3.922, 8.8, 13.383], [8.568, 5.287, 13.582], [5.622, 9.134, 18.564], [6.378, 8.743, 14.125], [6.382, 0.178, 16.148], [8.58, 5.556, 16.527]]}, "run_times": ["melt and quench of 2 cells with the learned potential PET-MAD, 64 runs (166 atoms): 2,570 to 5,156 s each on 4 vCPUs (AMD EPYC, Intel Xeon).", "r²SCAN relaxation, 128 runs (166 atoms): 388 to 4,850 s each on 16 vCPUs (AMD EPYC, Intel Xeon).", "HSE06 single point, 4 runs (166 atoms): 879 to 1,239 s each on 16 vCPUs (AMD EPYC, Intel Xeon)."]}